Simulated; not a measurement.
{"formula": "Rb3Ce2AcSe6", "space_group": "C2/m", "property": "magnetic ordering temperature, exchange couplings and magnons", "method": {"name": "r²SCAN+rVV10 fit to collinear orders' energies, with a classical Monte Carlo", "program": "The DFT code and UppASD 6.0.2", "known_error": "Our tests had too few crystals with such spins to give its error."}, "notes": ["The couplings are from the energies of collinear orders, with the relaxed crystal held. 16 runs were made, in cells of up to 24 atoms. The k-meshes have 12 to 27 points.", "The Curie–Weiss temperature is much rougher than an ordering temperature, and can have the wrong sign where couplings compete.", "With the same couplings, quantum spins S would have mean-field and Curie–Weiss temperatures (S + 1)/S times as large as these classical ones.", "The remaining notes are on the crystal's structure and ground state.", "r²SCAN leaves the 4f electron of trivalent Ce at the Fermi level, which can make an insulator a metal. A partly filled 4f shell has several states in r²SCAN, and a calculation can end in one that is up to 0.1 eV per atom above the lowest.", "r²SCAN+rVV10 can choose the wrong magnetic order, or give one to a crystal that really has none."], "caution": "Some of these results are doubtful; see the notes after them.", "values": {"neel_temperature_K": null}, "structure": {"cell": {"a": 7.717, "b": 13.368, "c": 8.298, "beta": 108.1}, "sites": [["Rb", "2a", 0, 0, 0], ["Rb", "4g", 0, 0.3349, 0], ["Ce", "4h", 0, 0.1668, 0.5], ["Ac", "2d", 0, 0.5, 0.5], ["Se", "4i", 0.2254, 0, 0.7055], ["Se", "8j", 0.2403, 0.3284, 0.7056]], "relaxed_in": "r²SCAN+rVV10", "starting_structure": "a calculated one from the Alexandria database"}, "ground_state": {"method": "r²SCAN+rVV10", "program": "dft", "energy_above_hull_meV_per_atom": 3, "magnetic_order": "antiferromagnetic"}, "notes_on_the_results": {"notes": ["Because of the f moments of Ce, none of the figures below is given as a value.", "They are fitted to E = −Σ J e·e over pairs of unit vectors, so a positive J favours parallel spins. There are 7 couplings, out to 8.9 Å, which take in those of longer bonds. Of the couplings, 2 are too small to tell from none, and taken as none. The fit has no separate term for one bond within that reach, at 8.91 Å, so its coupling is either missing or taken in by others. The fit misses the energies by 0.01 meV per spin, where those energies span 0.52 meV per spin. The spins are Ce 1.0 μB, by the orders' net moments. Spin–orbit coupling is left out, and the functional describes the f moments of Ce badly, so what follows may be far from the truth.", "The chief couplings in meV, each with the first atom's number of such neighbours and how their spins lie: Ce–Ce −0.16 (3 at 4.46 Å, opposed), +0.02 (6 at 7.72 Å, parallel), −0.04 (1 at 8.91 Å, opposed).", "All of one atom's couplings add up to: Ce +0.66 meV. In such a sum each counts as positive where it favours this order. In the model, parallel spins lie 0.51 meV per spin above this order, with the structure held.", "In the model this order is stable against every small turn, so no spiral, canting or other order lies lower.", "In a classical Monte Carlo (UppASD) it orders at 1.2 K, against 2.6 K in mean field. In one direction its order has next to no stiffness, since its layers or chains are hardly coupled or since couplings cancel, and a lone layer or chain of such spins never quite orders. So the Monte Carlo's figure is only an estimate: the temperature at which the order spreads across the finite sample that was simulated, or across one of its layers. Whether and where the real crystal orders would depend on its anisotropy and on quantum fluctuations, which are left out. The Curie–Weiss temperature is −1.4 K for these classical spins.", "Magnons, by UppASD's linear spin-wave theory without anisotropy: their band is 1.5 meV wide, and long waves travel at 0.76 km/s in the fastest direction. The long waves' speed in the slowest direction couldn't be settled.", "The remaining notes are on the crystal's structure and ground state.", "Beside the open 4f shell of trivalent Ce, the gap in r²SCAN+rVV10 usually opens at the 4f levels, and one of this size was typically a third of HSE06's in our tests."]}, "run_times": {"this_property": ["r²SCAN+rVV10 single point, 2 runs (12 atoms, 3×3×3 k-mesh, spin-polarised): 1.7 min each on 4 vCPUs (Intel Xeon).", "r²SCAN+rVV10 single point, 14 runs (24 atoms, spin-polarised): from 21 s (12 k-points) to 2.2 min (18 k-points) on 16 vCPUs, summing to 13 min.", "UppASD, classical Heisenberg Monte Carlo temperature scan with the model's ground state and spin waves (2 spins and 10 couplings per cell, supercells of some thousands of spins): 43 s on 16 vCPUs (Intel Xeon).", "Together these used 4.0 vCPU-hours."]}}